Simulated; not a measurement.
{"subject": "A step of wet etching: the Ge–Ge bond of GeH(GeH₃)(SiH₃)–GeH₃, attacked in water by OH⁻, with 3 further water molecules", "context": "The cluster is a free molecule that stands for one site of SiGe, with no lattice to hold it. The etchant is met in TMAH, KOH and ammonia baths. Clusters and etchants are crossed systematically, so this needn't be a workable etch, and one step's rate isn't a film's etch rate.", "cluster_smiles": "[SiH3][GeH:1]([GeH3])[GeH3:2]", "etchant_smiles": "[OH-:3]", "numbered_atoms": "1 is the centre, 2 leaves it, and 3 or an atom like it attacks. Protons on N, O, S and halogens are free to move, so the names are of the starting forms.", "total_charge": -1, "method": {"search": "A learned potential (OrbMol-v2), with a correction for the solvent that we fitted to DFT, searched at random for the complexes, intermediates and saddles, with protons passing directly or by way of the other molecules. It kept only paths on which the named etchant breaks the named bond, though a water may bind the centre too, and which leave the cluster's other bonds whole. So an attack by another of the molecules, on another bond or on a capping group may be faster. Most of that search ran on a quicker network that we taught to copy the potential, which then refined the lowest. All structures are closed shells, so no path by way of radicals, or of the solid's own electrons and holes, was searched.", "structures_and_vibrations": "B3LYP-D4 in PySCF, in a C-PCM continuum of water with SMD's radii (but at least 2 Å for metals), then converged the lowest candidates, followed each saddle downhill to both its ends by relaxations in short steps, and gave the vibrations, by differences of its forces. Its basis is def2-SVP on H to F, and def2-TZVP on heavier atoms without the main groups' f functions, with diffuse functions on N, chalcogens and halogens. Every structure, vibration and energy here is from DFT or beyond. ", "energies": "Final energies are single points by PySCF, in the def2-TZVPD basis with density fitting, in SMD's continuum of water at 25 °C, with SMD18's radii for Br and I and at least 2 Å for each metal. Elements past Kr have def2's scalar-relativistic core potentials, and there is no other relativity, no spin–orbit coupling and no counterpoise correction. The second continuum is C-PCM, with 1.2 times the van der Waals radii (1.32 Å for H, and at least 2.4 Å for metals) and no surface tensions. The values in a vacuum are on the same structures. There most ions with two or more negative charges don't bind their last electrons, which only the basis holds in. CCSD(T) is a composite estimate of its basis limit in a vacuum, with ωB97M-V's solvation energy added: Hartree–Fock in quadruple zeta, MP2's correlation extrapolated from triple and quadruple zeta (both by PySCF), and Psi4's DLPNO-CCSD(T) less its local MP2 in triple zeta, with its normal cut-offs, but for a tight one on pairs and looser ones on triples. The bases are jun-cc-pV(n+d)Z for H, B to F and Al to Cl, cc-pwCVnZ for the d block, and aug-cc-pwCVnZ less its highest diffuse shell for the heavier p block, with core potentials from Cu on. The d block's outer cores and the heavier p block's d shells are correlated, and other cores are frozen. On 14 small reactions of ours, the local approximation was 0.014 eV (0.6% of their mean size) from canonical CCSD(T) on average, and at most 0.04 eV (3%), and bound every complex a little too weakly.", "charges_and_bond_orders": "Charges, Wiberg's bond orders (both in intrinsic atomic orbitals) and frontier levels are ωB97M-V's in SMD. Atoms are numbered by their lines in that point's own structure, and angles are in degrees.", "free_energies": "A free energy adds to each method's energy the zero-point and thermal terms of a rigid rotor and harmonic oscillator, with Grimme's free-rotor entropy for soft modes, at 1 mol/L. Each state is the lowest arrangement that was found for it, with no symmetry number or entropy of conformers, so values are for one bond. Changes of conformer and of hydrogen bonds, the moves of protons away from an intermediate's centre or within the reactants' and products' complexes, and a metal's uptake of water are all taken to be fast.", "barriers_and_rates": "The barrier is the largest rise in free energy along the path, from the separate reactants, their complex, or any intermediate that is reached before that rise's top. B3LYP-D4, with estimated thermal terms, judges which minima off the path are so reached. But where such a minimum seemed deep enough to raise the barrier, and its way in lay within about 30 kJ/mol of that top, ωB97M-V at 25 °C settles it for all methods. Every method's barrier is along the path that is lowest by ωB97M-V, which needn't be its own lowest. Rates are Eyring's, with no tunnelling or recrossing. The continuum is that of pure water at 25 °C at every temperature, which is a rough stand-in for a hot or concentrated bath, and its own entropy is counted in the energy. Bringing molecules together costs a gas's entropy here, so a barrier from the separate reactants probably grows too fast with temperature, by roughly 15 kJ/mol in 100 K, and these rates give no reliable activation energy."}, "known_errors": "These calculations missed their check against measurements, in every method. On 31 measured rates of molecules in water, ωB97M-V's barriers are 13 kJ/mol (17%) off on average, which is over a hundredfold in rate. It orders 49 of 53 clearly different pairs of molecules' rates rightly, but its differences are about as far off as the measured ones are large. Against 19 etch rates of Si, Ge and their compounds, each taken as one site's barrier, it's 27 kJ/mol (30%) off, and orders only 16 of 21 clear pairs rightly, so it doesn't predict selectivities. Its 22 activation energies are 30 kJ/mol (51%) too low on average. No molecule tested an oxidation, fluoride's attack on Si, or any bond of Si or Ge but Si–O, and nothing tested HfO₂, ZrO₂, a low-k film or any III–V compound but AlN. For bonds of Ge, ωB97M-V rightly makes SiGe slower than Si in TMAH, but with a barrier 40 kJ/mol (46%) too high. That of Ge in H₂O₂ is 57 (83%) too high, which wrongly makes it slower than Si there, though it really etches far faster. Water's own path also runs in such a bath, so a barrier above water's doesn't mean that this etchant slows the step. In our own tests, three new searches in place of the one, with an earlier and less thorough way of following them up, moved 102 barriers by 4 kJ/mol (6%) on average, 13 of them by over 10, and by at most 26. Converging and vibrating the structures again in a triple-zeta basis on every atom moved 21 smaller cases' barriers by 1.2 kJ/mol (1.4%) on average, and by at most 4. The forces leave out the grid's response. Adding it, on a finer grid, moved 34 structures' free energies by 0.3 kJ/mol on average (0.4% of a typical barrier), and by at most 3.", "separate_reactants": {"about": "The zero of every level is the cluster alone at 1 mol/L, and the etchant together with its waters at 1 mol/L, each in the continuum.", "cluster": {"centre": "Ge2", "centre's_charge": -0.03, "centre's_neighbours": [{"atoms": "Ge2–Ge4", "group": "GeH₃, which leaves", "length_ang": 2.439, "bond_order": 0.99, "charge": 0.28}, {"atoms": "Ge2–Si1", "group": "SiH₃", "length_ang": 2.389, "bond_order": 1.0, "charge": 0.44, "angle_from_the_leaving_atom": 111}, {"atoms": "Ge2–Ge3", "group": "GeH₃", "length_ang": 2.439, "bond_order": 0.99, "charge": 0.28, "angle_from_the_leaving_atom": 110}, {"atoms": "Ge2–H8", "group": "H", "length_ang": 1.548, "bond_order": 0.96, "charge": -0.06, "angle_from_the_leaving_atom": 109}], "highest_filled_eV": -9.323, "lowest_empty_eV": 1.135}, "etchant_with_its_waters": {"molecules": "OH⁻ + 3 H₂O", "highest_filled_eV": -9.85}}, "mechanism": "direct: no adduct of the new group was found to lie on the path", "lowest_path_found": [{"point": "the reactants' complex", "molecules": "Ge₃SiH₁₀ + OH⁻ + 3 H₂O", "free_energy_at_25_C_kJ_per_mol": {"ωB97M-V": 27.4, "PBE0-D3(BJ)": 28.1, "r²SCAN-D4": 26.8, "LC-ωPBE-D3(BJ)": 27.1, "ωB97M-V in C-PCM": 37.5}, "energy_without_thermal_terms_by_ωB97M-V_kJ_per_mol": -24.8, "centre": "Ge2", "centre's_charge": -0.03, "centre's_neighbours": [{"atoms": "Ge2–Ge4", "group": "GeH₃, which leaves", "length_ang": 2.439, "bond_order": 0.99, "charge": 0.28}, {"atoms": "Ge2–Si1", "group": "SiH₃", "length_ang": 2.39, "bond_order": 0.99, "charge": 0.45, "angle_from_the_leaving_atom": 110}, {"atoms": "Ge2–Ge3", "group": "GeH₃", "length_ang": 2.439, "bond_order": 0.99, "charge": 0.28, "angle_from_the_leaving_atom": 109}, {"atoms": "Ge2–H12", "group": "H", "length_ang": 1.546, "bond_order": 0.96, "charge": -0.06, "angle_from_the_leaving_atom": 110}]}, {"point": "saddle 1", "what": "Between the two ends of its descents, Ge2–O7 forms, Ge2–Ge4 breaks and H22 moves from O7 to O5.", "unstable_mode_per_cm": "44i", "that_mode_mostly_changes": ["Ge2–O7", "Ge2–Ge4"], "free_energy_at_25_C_kJ_per_mol": {"ωB97M-V": 92.5, "PBE0-D3(BJ)": 94.4, "r²SCAN-D4": 88.4, "LC-ωPBE-D3(BJ)": 107.5, "ωB97M-V in C-PCM": 84.1}, "energy_without_thermal_terms_by_ωB97M-V_kJ_per_mol": 30.2, "centre": "Ge2", "centre's_charge": 0.26, "centre's_neighbours": [{"atoms": "Ge2–Ge4", "group": "GeH₃, which leaves", "length_ang": 2.691, "bond_order": 0.66, "charge": -0.05}, {"atoms": "Ge2–Si1", "group": "SiH₃", "length_ang": 2.382, "bond_order": 0.98, "charge": 0.42, "angle_from_the_leaving_atom": 90}, {"atoms": "Ge2–Ge3", "group": "GeH₃", "length_ang": 2.439, "bond_order": 0.96, "charge": 0.24, "angle_from_the_leaving_atom": 90}, {"atoms": "Ge2–O7", "group": "OH", "length_ang": 2.134, "bond_order": 0.33, "charge": -0.95, "hydrogen_bonds_accepted": 1, "angle_from_the_leaving_atom": 176}, {"atoms": "Ge2–H12", "group": "H", "length_ang": 1.546, "bond_order": 0.93, "charge": -0.09, "angle_from_the_leaving_atom": 89}], "other_changing_bonds": [{"atoms": "O5–H22", "length_ang": 1.03, "bond_order": 0.66}, {"atoms": "O7–H22", "length_ang": 1.543, "bond_order": 0.2}], "other_imaginary_modes_counted_as_real_per_cm": ["26i"]}, {"point": "intermediate 1", "what": "an intermediate with the bond broken and a new group on the centre", "molecules": "Ge₂SiH₈O + GeH₃⁻ + 3 H₂O", "free_energy_at_25_C_kJ_per_mol": {"ωB97M-V": 86.5, "PBE0-D3(BJ)": 93.4, "r²SCAN-D4": 89.1, "LC-ωPBE-D3(BJ)": 107.2, "ωB97M-V in C-PCM": 84.1}, "energy_without_thermal_terms_by_ωB97M-V_kJ_per_mol": 25.5, "centre": "Ge2", "centre's_charge": 0.5, "centre's_neighbours": [{"atoms": "Ge2–Ge4", "group": "GeH₃, which leaves", "length_ang": 4.206, "bond_order": 0, "charge": -0.39}, {"atoms": "Ge2–Si1", "group": "SiH₃", "length_ang": 2.399, "bond_order": 0.97, "charge": 0.41, "angle_from_the_leaving_atom": 67}, {"atoms": "Ge2–Ge3", "group": "GeH₃", "length_ang": 2.439, "bond_order": 0.98, "charge": 0.27, "angle_from_the_leaving_atom": 147}, {"atoms": "Ge2–O6", "group": "OH", "length_ang": 1.848, "bond_order": 0.71, "charge": -0.81, "hydrogen_bonds_accepted": 2, "angle_from_the_leaving_atom": 50}, {"atoms": "Ge2–H12", "group": "H", "length_ang": 1.548, "bond_order": 0.93, "charge": -0.09, "angle_from_the_leaving_atom": 97}]}, {"point": "saddle 2", "what": "Between the two ends of its descents, H21 moves from O6 to Ge4.", "unstable_mode_per_cm": "1306i", "that_mode_mostly_changes": ["O6–H21", "Ge4–H21"], "free_energy_at_25_C_kJ_per_mol": {"ωB97M-V": 115.7, "PBE0-D3(BJ)": 112.8, "r²SCAN-D4": 99.9, "LC-ωPBE-D3(BJ)": 125.1, "ωB97M-V in C-PCM": 107.1}, "energy_without_thermal_terms_by_ωB97M-V_kJ_per_mol": 67.4, "centre": "Ge2", "centre's_charge": 0.51, "centre's_neighbours": [{"atoms": "Ge2–Ge4", "group": "GeH₄, which leaves", "length_ang": 4.154, "bond_order": 0, "charge": -0.04}, {"atoms": "Ge2–Si1", "group": "SiH₃", "length_ang": 2.402, "bond_order": 0.96, "charge": 0.39, "angle_from_the_leaving_atom": 69}, {"atoms": "Ge2–Ge3", "group": "GeH₃", "length_ang": 2.444, "bond_order": 0.96, "charge": 0.24, "angle_from_the_leaving_atom": 138}, {"atoms": "Ge2–O6", "group": "O", "length_ang": 1.806, "bond_order": 0.82, "charge": -0.9, "hydrogen_bonds_accepted": 3, "angle_from_the_leaving_atom": 43}, {"atoms": "Ge2–H12", "group": "H", "length_ang": 1.554, "bond_order": 0.92, "charge": -0.11, "angle_from_the_leaving_atom": 109}], "other_changing_bonds": [{"atoms": "Ge4–H21", "length_ang": 1.767, "bond_order": 0.64}, {"atoms": "O6–H21", "length_ang": 1.334, "bond_order": 0.31}], "other_imaginary_modes_counted_as_real_per_cm": ["4i"]}, {"point": "the products' complex", "molecules": "Ge₂SiH₇O⁻ + GeH₄ + 3 H₂O", "free_energy_at_25_C_kJ_per_mol": {"ωB97M-V": 44.4, "PBE0-D3(BJ)": 55.1, "r²SCAN-D4": 44.1, "LC-ωPBE-D3(BJ)": 46.8, "ωB97M-V in C-PCM": 49.0}, "energy_without_thermal_terms_by_ωB97M-V_kJ_per_mol": -3.3, "centre": "Ge2", "centre's_charge": 0.54, "centre's_neighbours": [{"atoms": "Ge2–Ge4", "group": "GeH₄, which leaves", "length_ang": 4.42, "bond_order": 0, "charge": 0.38}, {"atoms": "Ge2–Si1", "group": "SiH₃", "length_ang": 2.407, "bond_order": 0.95, "charge": 0.38}, {"atoms": "Ge2–Ge3", "group": "GeH₃", "length_ang": 2.456, "bond_order": 0.94, "charge": 0.21}, {"atoms": "Ge2–O5", "group": "O", "length_ang": 1.782, "bond_order": 0.88, "charge": -0.96, "hydrogen_bonds_accepted": 3}, {"atoms": "Ge2–H12", "group": "H", "length_ang": 1.561, "bond_order": 0.91, "charge": -0.12}]}], "barrier": {"at_25_C_kJ_per_mol": {"ωB97M-V": 115.7, "PBE0-D3(BJ)": 112.8, "r²SCAN-D4": 99.9, "LC-ωPBE-D3(BJ)": 125.1, "ωB97M-V in C-PCM": 107.1}, "range_over_the_methods_kJ_per_mol": 25.2, "that_range_as_percent_of_ωB97M-V's_barrier": 22, "by_ωB97M-V_it_runs": "from the separate reactants to saddle 2", "its_parts_by_ωB97M-V_kJ_per_mol": {"energy_in_a_vacuum": -3.4, "the_continuum": 70.8, "zero_point_energy": -4.1, "thermal_enthalpy": -0.8, "minus_T_times_entropy": 53.1}, "the_same_rise_by_the_structures'_B3LYP-D4_kJ_per_mol": 116.0}, "rates": [{"celsius": 25, "barrier_by_ωB97M-V_kJ_per_mol": 115.7, "log10_of_the_rate_per_second_with_1_mol_per_L_of_etchant": {"ωB97M-V": -7.5, "PBE0-D3(BJ)": -7.0, "r²SCAN-D4": -4.7, "LC-ωPBE-D3(BJ)": -9.1, "ωB97M-V in C-PCM": -6.0}, "log10_of_the_dilute_rate_constant_from_the_separate_reactants_by_ωB97M-V_L_per_mol_s": -7.5}, {"celsius": 80, "barrier_by_ωB97M-V_kJ_per_mol": 125.4, "log10_of_the_rate_per_second_with_1_mol_per_L_of_etchant": {"ωB97M-V": -5.7, "PBE0-D3(BJ)": -5.3, "r²SCAN-D4": -3.3, "LC-ωPBE-D3(BJ)": -7.1, "ωB97M-V in C-PCM": -4.4}}], "net_reaction": {"about": "That bond's reaction with the neutral reagent, between separate molecules in the continuum with no explicit water, each at 1 mol/L but for water, which is pure. Against eight measured equilibria, ωB97M-V's net reactions are 28 kJ/mol (109%) too favourable for the four in which HF replaces a borate's OH, and 6 (47%) off on average for the rest.", "smiles": "O + [SiH3][GeH]([GeH3])[GeH3] >> [GeH4] + [OH][GeH]([SiH3])[GeH3]", "free_energy_at_25_C_kJ_per_mol": {"ωB97M-V": 17.9, "PBE0-D3(BJ)": 29.8, "r²SCAN-D4": 18.9, "LC-ωPBE-D3(BJ)": 23.6, "CCSD(T)": 25.6, "ωB97M-V in C-PCM": 18.3}, "energy_without_thermal_terms_by_ωB97M-V_kJ_per_mol": 37.8}, "starts_in_the_search": 8822, "series": ["GeH–GeH₃, with SiH₃ or GeH₃ on the centre, in which what changes is the number of GeH₃ groups on the centre", "GeH(GeH₃)(SiH₃)–GeH₃ with each etchant"], "structures_ang": {"the separate cluster": ["Si -0.802 1.005 1.896", "Ge -0.627 -0.116 -0.207", "Ge 0.534 1.290 -1.828", "Ge 0.560 -2.231 0.048", "H -1.515 0.162 2.893", "H -1.540 2.289 1.757", "H 0.556 1.301 2.423", "H -2.052 -0.408 -0.736", "H 0.637 0.581 -3.195", "H 1.963 1.597 -1.334", "H -0.204 2.631 -2.033", "H -0.168 -3.163 1.040", "H 0.675 -2.961 -1.307", "H 1.985 -1.978 0.582"], "the reactants' complex": ["Si 3.803 -0.939 0.375", "Ge 1.467 -0.499 0.124", "Ge 0.206 -2.571 0.372", "Ge 1.037 0.447 -2.082", "O -4.565 1.759 -0.547", "O -0.764 2.798 0.182", "O -1.688 -0.206 2.526", "O -2.300 0.688 0.157", "H 4.247 -1.903 -0.667", "H 4.100 -1.527 1.709", "H 4.605 0.306 0.228", "H 1.037 0.506 1.217", "H 0.848 -3.669 -0.505", "H 0.212 -3.065 1.834", "H -1.257 -2.393 -0.081", "H 1.728 -0.424 -3.154", "H 1.595 1.881 -2.202", "H -0.473 0.479 -2.393", "H -3.672 1.336 -0.296", "H -1.346 1.963 0.157", "H 0.115 2.468 0.416", "H -0.721 -0.239 2.532", "H -4.333 2.597 -0.971", "H -1.962 0.085 -0.522", "H -1.920 0.121 1.590"], "saddle 1": ["Si 2.841 -0.034 0.596", "Ge 0.925 0.812 -0.538", "Ge -1.151 1.199 0.683", "Ge 1.723 3.318 0.031", "O -0.263 -2.451 1.057", "O -2.401 -1.405 -2.200", "O 0.392 -1.181 -1.082", "O -2.790 -2.850 0.136", "H 2.826 0.477 1.994", "H 4.081 0.481 -0.049", "H 2.945 -1.518 0.653", "H 0.979 1.162 -2.043", "H -2.220 0.097 0.514", "H -1.793 2.541 0.259", "H -0.834 1.312 2.193", "H 3.169 3.731 -0.436", "H 0.860 4.445 -0.647", "H 1.743 3.816 1.523", "H -0.256 -1.796 1.771", "H -2.591 -1.940 -1.391", "H -2.451 -2.038 -2.932", "H 0.028 -1.931 0.217", "H -0.453 -1.166 -1.569", "H -3.411 -2.369 0.704", "H -1.899 -2.713 0.556"], "intermediate 1": ["Si -1.965 -0.995 -2.087", "Ge 0.259 -0.498 -1.339", "Ge 1.037 1.753 -1.867", "Ge -1.861 -2.979 1.313", "O 2.770 -0.175 1.657", "O 0.272 -0.553 0.508", "O -0.347 1.864 1.579", "O 2.282 2.634 1.831", "H -2.266 -2.447 -2.027", "H -2.099 -0.544 -3.499", "H -2.945 -0.250 -1.257", "H 1.278 -1.566 -1.804", "H 0.005 2.797 -1.398", "H 1.216 1.886 -3.393", "H 2.386 2.040 -1.181", "H -2.029 -3.636 2.763", "H -3.430 -2.789 1.065", "H -1.773 -4.376 0.539", "H 1.898 -0.401 1.259", "H 2.551 2.960 0.959", "H -0.333 -1.288 0.833", "H -0.760 2.364 0.858", "H -0.183 0.964 1.194", "H 1.317 2.437 1.733", "H 2.720 0.799 1.760"], "saddle 2": ["Si -0.705 -0.612 2.920", "Ge 0.288 -1.152 0.800", "Ge -1.139 -2.614 -0.541", "Ge 0.650 2.896 1.655", "O 2.346 0.073 -2.062", "O 0.561 0.367 -0.136", "O -1.450 0.876 -1.791", "O 0.196 -0.060 -3.873", "H 0.204 0.190 3.782", "H -1.962 0.154 2.719", "H -1.038 -1.869 3.644", "H 1.666 -1.837 1.019", "H -2.523 -1.965 -0.763", "H -0.509 -2.876 -1.926", "H -1.358 -3.977 0.152", "H 1.803 2.983 2.717", "H -0.608 3.160 2.555", "H 0.801 4.281 0.929", "H 2.800 -0.766 -1.893", "H 1.018 -0.072 -3.332", "H 0.613 1.453 0.637", "H -0.717 0.687 -1.128", "H -2.157 0.255 -1.559", "H -0.480 0.250 -3.230", "H 1.702 0.178 -1.294"], "the products' complex": ["Si -0.547 -0.509 2.581", "Ge -0.839 -1.201 0.295", "Ge -2.354 0.263 -0.967", "Ge 0.258 3.077 0.463", "O 0.738 -1.333 -0.525", "O 2.741 -0.462 0.902", "O 0.965 0.062 -2.723", "O 1.390 -3.704 -1.391", "H -1.874 -0.342 3.238", "H 0.211 -1.537 3.347", "H 0.185 0.778 2.696", "H -1.503 -2.614 0.325", "H -3.469 0.839 -0.063", "H -1.612 1.456 -1.607", "H -3.047 -0.514 -2.112", "H 0.088 4.072 -0.701", "H -1.125 2.706 1.022", "H 1.098 3.735 1.574", "H 1.957 -0.792 0.348", "H 2.578 0.487 1.002", "H 0.970 1.815 -0.041", "H 0.409 0.844 -2.589", "H 0.860 -0.466 -1.865", "H 1.111 -2.786 -1.056", "H 0.814 -3.874 -2.150"]}, "run_times": ["search by a learned potential (OrbMol-v2) plus a model of solvation (25 atoms): 769 s on 32 vCPUs (AMD EPYC).", "convergence of saddles, with the descents to their ends, by B3LYP-D4 in C-PCM water, in PySCF, 2 runs (25 atoms): 851 to 1,104 s each on 8 vCPUs (AMD EPYC, Intel Xeon).", "relaxation of the lowest candidates by B3LYP-D4 in C-PCM water, in PySCF, 3 runs (25 atoms): 400 to 509 s each on 8 vCPUs (AMD EPYC).", "vibrations by B3LYP-D4 in C-PCM water, in PySCF, 6 runs (14 to 25 atoms): 206 to 1,163 s each on 16 vCPUs (AMD EPYC, Intel Xeon).", "search by a learned potential (OrbMol-v2) plus a model of solvation, 3 runs (11 to 14 atoms): 17 to 298 s each on 16 vCPUs (AMD EPYC).", "relaxation of the lowest candidates by B3LYP-D4 in C-PCM water, in PySCF, 5 runs (3 to 14 atoms): 17 to 108 s each on 4 vCPUs (AMD EPYC).", "vibrations by B3LYP-D4 in C-PCM water, in PySCF, 4 runs (3 to 12 atoms): 7 to 273 s each on 4 vCPUs (AMD EPYC).", "search by a learned potential (OrbMol-v2) plus a model of solvation, 2 runs (3 to 5 atoms): 10 to 15 s each on 4 vCPUs (AMD EPYC).", "def2-TZVPD single points in PySCF, in four functionals in SMD water, and in ωB97M-V also in C-PCM and a vacuum, 10 runs (3 to 25 atoms): 18 to 1,097 s each on 4 vCPUs (AMD EPYC, Intel Xeon)."]}